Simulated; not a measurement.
{"formula": "MgAs2Se4", "space_group": "R-3m", "property": "band gap under pressure", "method": {"name": "r²SCAN+rVV10, from cells of slightly less and more volume with the shape and atoms relaxed, at 0 K", "program": "dft", "known_error": "In our tests of r²SCAN on nine mostly stiff crystals without moments, the gap's dE/d ln V was on average 1.0 eV from the measured one and its dE/dP 7 meV per GPa, though a soft crystal's error per GPa can be many times that."}, "notes": ["Its molecules, chains or layers are only weakly bound to one another, so the modulus, and any slope per GPa, is rough."], "caution": "The crystal's structure or ground state is in some doubt; see the notes after the results.", "structure": {"cell": {"a": 3.814, "c": 37.584}, "sites": [["Mg", "3a", 0, 0, 0], ["As", "6c", 0, 0, 0.4227], ["Se", "6c", 0, 0, 0.1267], ["Se", "6c", 0, 0, 0.2917]], "relaxed_in": "r²SCAN+rVV10", "starting_structure": "a calculated one from the Alexandria database"}, "values": {"gap_slope_with_pressure_meV_per_GPa": -67.3, "gap_slope_with_log_volume_eV": 2.5, "least_direct_gap_slope_with_log_volume_eV": 4.91, "hydrostatic_bulk_modulus_GPa": 37.1}, "ground_state": {"method": "r²SCAN+rVV10", "program": "dft", "energy_above_hull_meV_per_atom": 52, "band_gap_eV": 0.87, "magnetic_order": "none"}, "notes_on_the_results": {"notes": ["With 2% less and more volume (steps of 0.02 in ln V), and the shape and atoms relaxed, the pressure changes by +0.84 and −0.64 GPa, which is a bulk modulus of 37.1 GPa. Each 1% of volume changes a by 0.16% and c by 0.68%.", "The r²SCAN+rVV10 gap changes by −53 meV when squeezed and by +47 meV when stretched, so dE/d ln V is 2.50 eV and dE/dP is −67.3 meV per GPa.", "The least direct gap changes by −98 meV when squeezed and by +98 meV when stretched, so its dE/d ln V is 4.91 eV and its dE/dP is −132.3 meV per GPa.", "The remaining notes are on the crystal's structure and ground state.", "At its size, the gap in r²SCAN+rVV10 is typically 20 to 40% too narrow, by our tests, and can be under half the real one."]}, "run_times": {"this_property": ["r²SCAN+rVV10 relaxation in a fixed cell, 7 runs (7 atoms, 256 k-points): from 4 s (1 step) to 16 s (5 steps) on 16 vCPUs, summing to 69 s.", "r²SCAN+rVV10 single point with band energies, 3 runs (7 atoms, 128 k-points): from 10 s (bands at 21 k-points) to 17 s (bands at 22 k-points) on 4 vCPUs (Intel Xeon), summing to 37 s.", "Together these used 21 vCPU-minutes."]}}